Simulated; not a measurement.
{"formula": "Tl2UBr6", "space_group": "P-1", "property": "magnetic ground state among collinear orders", "method": {"name": "r²SCAN+rVV10", "program": "dft", "known_error": "On compounds of Ce, Yb and the actinides in our tests, it told rightly whether a magnet has a net moment or is an antiferromagnet in 29 of 41, and gave moments to 30 of 43 that have no magnetic order. Its competing phases and elements may have used any of our builds. Put on one zero, their energies agreed within 0.13 meV per atom in nine of ten, but about one magnetic run in fifty ended in another state."}, "notes": ["The moments are spins alone, and a site's is that within a sphere whose radius is about 0.4 of its atom's shortest bond.", "The values with spin–orbit coupling rest on a further run, with no atom moved and the spins started along c. All the others leave it out. A small change in an actinide's spin doesn't show that the coupling matters little.", "A partly filled 5f shell has several states in r²SCAN, and a calculation can end in one that is up to 0.1 eV per atom above the lowest, with another gap and another ranking of the magnetic orders. An order of the 5f electrons can distort a crystal far more here than it really does: in our tests it strained a cubic one by 3.5%.", "The moments on uranium are the spins alone, without the orbital moment, which opposes the spin and is usually as large or larger. The real moments on uranium, and their order, may be quite different, or they may vanish.", "r²SCAN puts the filled 5f levels of uranium too high and the empty ones too low, so the real gap may be much wider than r²SCAN's, as it was by 1.5 to 2 eV in our tests of three dioxides."], "caution": "Some of these results are doubtful; see the notes after them.", "structure": {"cell": {"a": 7.465, "b": 7.496, "c": 7.499, "alpha": 117.74, "beta": 90.79, "gamma": 119.56}, "sites": [["Tl", "2i", 0.2561, 0.5007, 0.7236], ["U", "1a", 0, 0, 0], ["Br", "2i", 0.1927, 0.9922, 0.6859], ["Br", "2i", 0.281, 0.9411, 0.1715], ["Br", "2i", 0.2941, 0.5042, 0.2781]], "relaxed_in": "r²SCAN+rVV10", "starting_structure": "a calculated one, made by putting other elements into a structure from the Materials Project or the Crystallography Open Database and relaxing it with the learned potential PET-OMat"}, "values": {"magnetic_order": "ferromagnetic", "kind_of_order_is_decided_in_this_method": false, "net_moment_μB_per_formula_unit": 2.0, "magnetisation_T": 0.076, "site_moments_μB": {"U": 1.95}, "with_spin_orbit": {"sizes_of_spin_moments_μB": {"U": 1.83}, "net_spin_moment_μB_per_formula_unit": 1.9}, "without_it_on_the_same_k_points": {"sizes_of_spin_moments_μB": {"U": 1.94}, "net_spin_moment_μB_per_formula_unit": 2.0}, "list_of_orders_from_another_structure_or_filling": [{"order": "parallel spins", "energy_meV_per_magnetic_atom": 0}, {"order": "spins opposed in 1/3 of the U–U pairs at 7.51 Å", "energy_meV_per_magnetic_atom": 0.1}, {"order": "spins opposed in 2/3 of the U–U pairs at 7.51 Å", "energy_meV_per_magnetic_atom": 0.2}, {"order": "spins opposed in all of the U–U pairs at 7.51 Å", "energy_meV_per_magnetic_atom": 0.3}]}, "ground_state": {"method": "r²SCAN+rVV10", "program": "dft", "energy_above_hull_meV_per_atom": 7}, "notes_on_the_results": {"notes": ["By their coarse meshes of k-points, the list's energies can be several meV off.", "The runs in the list of orders had another structure, spin state or filling of the orbitals than the ground state, so their energies don't measure the coupling of its spins.", "The crystal's relaxation began in space group R-3 with 9 atoms in the primitive cell, and didn't keep that symmetry.", "The crystal lies 7 meV per atom above another structure of this formula, one from Alexandria in space group P2_1/c.", "The magnetic order is undecided, since the lowest states are too close to rank with confidence. One of them has opposed spins and no net moment, and the values are for another. The spins lie 7.5 Å or more apart and hardly couple, so they would be paramagnetic at all but the lowest temperatures.", "This is the lowest state found from 13 collinear starts. The list's distances and energies, per U, are from rougher runs with fewer k-points, on one structure from earlier in the search, far from the final one. With the two compared states relaxed and with the full k-points, the best other state lies within 0.1 meV per U of it. The gap depends on the order: in r²SCAN+rVV10 and on the same k-points, another state, with opposed spins and no net moment, has a gap that is 0.07 eV wider.", "Parallel spins gain 277 meV per U by a distortion that changes the crystal's symmetry, to which an opposed order led, and the comparison allows for that. Much of that gain may come from another filling of the f orbitals, and not from the atoms' moves."]}}